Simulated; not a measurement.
{"formula": "Fe2PtGe", "space_group": "P4/mmm", "property": "plasma frequency and Fermi velocity", "method": {"name": "r²SCAN", "program": "The DFT code and BoltzTraP2 26.3.1", "known_error": "In our tests on 28 metals, its plasma frequencies missed the measured ones by 13% in the median and were mostly too high, most of all in the magnets Fe and FeSn, at 1.7 and 2.6 times the measured."}, "notes": ["BoltzTraP2 interpolated the bands from 330 irreducible k-points. The sums over the Fermi surface are at 300 K, without spin–orbit coupling. The plasma frequency is Drude's, unscreened. All electrons are taken to have one mean free path λ, which isn't calculated. Correlations that make electrons heavier are left out.", "These are the figures of the magnetic order that is given, and can change much with that order.", "The remaining notes are on the crystal's structure and ground state.", "r²SCAN puts the magnetic metals Cr, Fe and Co too low in energy beside many of their compounds, so one that has been made can seem unstable, most of all where that element is among its competing phases.", "r²SCAN can give a metal moments that are too large, or that the real one lacks, and can choose the wrong order."], "structure": {"cell": {"a": 3.687, "c": 4.001}, "sites": [["Fe", "2e", 0, 0.5, 0.5], ["Pt", "1a", 0, 0, 0], ["Ge", "1c", 0.5, 0.5, 0]], "relaxed_in": "r²SCAN", "starting_structure": "a calculated one from the Alexandria database"}, "values": {"plasma_frequency_eV": 5.65, "rms_fermi_velocity_1e5_m_per_s": 5.35, "resistivity_times_mean_free_path_1e-16_ohm_m2": 9.95, "lowest_plasma_frequency_eV": 4.67, "highest_plasma_frequency_eV": 6.09, "resistivity_times_mean_free_path_along_best_axis_1e-16_ohm_m2": 9.19, "resistivity_times_mean_free_path_along_worst_axis_1e-16_ohm_m2": 11.9, "spin_polarisation_of_current_percent": 56}, "ground_state": {"method": "r²SCAN", "program": "dft", "energy_above_hull_meV_per_atom": 86, "magnetic_order": "ferromagnetic"}, "notes_on_the_results": {"notes": ["The plasma frequency is 6.09 eV in the ab plane and 4.67 along c, with a root mean square of 5.65.", "The resistivity times λ is 9.19 × 10⁻¹⁶ Ω m² in the ab plane and 11.9 along c, with a harmonic mean of 9.95.", "The mean plasma frequency is 5.00 eV for the majority spin and 2.65 eV for the minority spin, which add in squares. In these sums the two spins have 0.20 and 0.38 states per eV and atom, with root-mean-square velocities of 7.96 and 3.11 × 10⁵ m/s. With one relaxation time, the current's spin polarisation is 56%, in favour of the majority spin."]}, "run_times": {"this_property": ["r²SCAN single point with band energies, 3 runs (4 atoms, 3,920 k-points, spin-polarised): from 14 s (bands at 135 k-points) to 15 s (bands at 330 k-points) on 16 vCPUs (Intel Xeon), summing to 43 s.", "BoltzTraP2, band interpolation and Boltzmann transport, 2 runs (4 atoms, 7 bands): 25 s (135 irreducible k-points) and 27 s (330 irreducible k-points) on 4 vCPUs (AMD EPYC).", "Together these used 15 vCPU-minutes."]}}